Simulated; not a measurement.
{"formula": "Na2LiGaF6", "space_group": "P2_1/c", "property": "Bader charges", "method": {"name": "r²SCAN, with Bader's analysis of the density", "program": "our DFT code", "known_error": "In our tests on over 100 crystals, our DFT code's and VASP's mean charges of an element differed by 0.01 e in the median, and by about 0.3 e at most, in perchlorates, where our DFT code's match a calculation with all the electrons."}, "notes": ["A Bader charge is not an oxidation state: in a salt it's usually smaller, and in an alloy it also counts how the atoms share the space.", "Our own script averages the atoms' charges, and gives any maximum of the density on a bond between two like atoms of a non-metal or metalloid to those atoms.", "The remaining notes are on the crystal's structure and ground state.", "The gap of a halide in r²SCAN is typically 25 to 35% too narrow, by our tests."], "caution": "The crystal's structure or ground state is in some doubt; see the notes after the results.", "values": {"mean_charges_e": {"Na": 0.91, "Li": 0.92, "Ga": 2.18, "F": -0.82}, "mean_basin_volumes_Å3": {"Na": 8.0, "Li": 2.9, "Ga": 6.4, "F": 13.8}}, "structure": {"cell": {"a": 5.281, "b": 5.446, "c": 9.18, "beta": 124.8}, "sites": [["Na", "4e", 0.2345, 0.0549, 0.7491], ["Li", "2a", 0, 0, 0], ["Ga", "2d", 0.5, 0, 0.5], ["F", "4e", 0.1647, 0.1952, 0.454], ["F", "4e", 0.2594, 0.7137, 0.45], ["F", "4e", 0.3508, 0.0285, 0.2582]], "relaxed_in": "r²SCAN", "starting_structure": "a calculated one from the Alexandria database"}, "ground_state": {"method": "r²SCAN", "program": "our DFT code", "energy_above_hull_meV_per_atom": 0, "magnetic_order": "none"}, "notes_on_the_results": {"notes": ["The remaining notes are on the crystal's structure and ground state.", "Learned potentials relaxed some other structures of this formula and put them higher, and DFT didn't calculate them, so one may still be lower."]}, "run_times": {"this_property": ["Our DFT code, r²SCAN single point with Bader charges (20 atoms, 200 k-points): 6 s on 16 vCPUs (AMD EPYC)."]}}